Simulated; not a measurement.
{"formula": "Li7Ni5O12", "space_group": "C2", "property": "Bader charges", "method": {"name": "r²SCAN+U (U = 2.4 eV on Ni), with Bader's analysis of the density", "program": "our DFT code", "known_error": "In our tests on over 100 crystals, our DFT code's and VASP's mean charges of an element differed by 0.01 e in the median, and by about 0.3 e at most, in perchlorates, where our DFT code's match a calculation with all the electrons."}, "notes": ["Sites are numbered by element in the order of the structure's list, and are given only where an element's atoms differ by 0.05 e or more.", "A Bader charge is not an oxidation state: in a salt it's usually smaller, and in an alloy it also counts how the atoms share the space.", "Our own script averages the atoms' charges, and gives any maximum of the density on a bond between two like atoms of a non-metal or metalloid to those atoms.", "The remaining notes are on the crystal's structure and ground state.", "In our tests on oxides of divalent Mn or Ni, the gap in r²SCAN with a U was mostly too narrow, by up to 1.8 eV.", "r²SCAN+U can choose the wrong magnetic order, or give one to a crystal that really has none."], "structure": {"cell": {"a": 4.886, "b": 8.528, "c": 9.516, "beta": 100}, "sites": [["Li", "2a", 0, 0, 0], ["Li", "4c", 0.2439, 0.0046, 0.7534], ["Li", "4c", 0.244, 0.8334, 0.2464], ["Li", "4c", 0.2451, 0.1633, 0.247], ["Ni", "2a", 0, 0.3335, 0], ["Ni", "2a", 0, 0.6667, 0], ["Ni", "2b", 0, 0.1636, 0.5], ["Ni", "2b", 0, 0.4995, 0.5], ["Ni", "2b", 0, 0.829, 0.5], ["O", "4c", 0.1034, 0.4998, 0.8892], ["O", "4c", 0.1128, 0.0068, 0.3841], ["O", "4c", 0.142, 0.3196, 0.3912], ["O", "4c", 0.1415, 0.1802, 0.8907], ["O", "4c", 0.1416, 0.8202, 0.8897], ["O", "4c", 0.1497, 0.6686, 0.3837]], "relaxed_in": "r²SCAN+U (U = 2.4 eV on Ni)", "starting_structure": "a calculated one from the Alexandria database"}, "values": {"mean_charges_e": {"Li": 0.9, "Ni": 1.46, "O": -1.14}, "charges_of_unlike_sites_e": {"Ni1": 1.53, "Ni2": 1.53, "Ni3": 1.53, "Ni4": 1.3, "Ni5": 1.43, "O1": -1.12, "O2": -1.19, "O3": -1.11, "O4": -1.11, "O5": -1.11, "O6": -1.17}, "mean_basin_volumes_Å3": {"Li": 2.8, "Ni": 7.0, "O": 11.7}}, "ground_state": {"method": "r²SCAN+U", "program": "our DFT code", "energy_above_hull_meV_per_atom": 7, "magnetic_order": "antiferromagnetic"}, "run_times": {"this_property": ["Our DFT code, r²SCAN+U single point with Bader charges (48 atoms, 128 k-points, spin-polarised): 7.2 min on 16 vCPUs (Intel Xeon)."]}}